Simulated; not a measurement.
{"formula": "ZrTaFe", "space_group": "Amm2", "property": "magnetic ground state among collinear orders", "method": {"name": "r²SCAN", "program": "dft", "known_error": "On metals of V to Ni other than oxides and halides in our tests, it told rightly whether a magnet has a net moment or is an antiferromagnet in 82 of 96, made strong magnets' net moments 14% too large on average, and gave moments to 13 of 22 that have no magnetic order. Its competing phases and elements may have used any of our builds. Put on one zero, their energies agreed within 0.13 meV per atom in nine of ten, but about one magnetic run in fifty ended in another state."}, "notes": ["The moments are spins alone, and a site's is that within a sphere whose radius is about 0.4 of its atom's shortest bond.", "A label such as Zr1 counts that element's sites, in the structure's order.", "The values with spin–orbit coupling rest on a further run, with no atom moved and the spins started along c. All the others leave it out.", "r²SCAN puts the magnetic metals Cr, Fe and Co too low in energy beside many of their compounds, so one that has been made can seem unstable, most of all where that element is among its competing phases.", "Plain r²SCAN's moments in the antiferromagnetic metals that we tested were about right where the measured ones are large, but 1 to 2 μB too high where those are about 2 μB or less. Plain r²SCAN also gives moments, small or large, to many metals that have no magnetic order."], "caution": "Some of these results are doubtful; see the notes after them.", "structure": {"cell": {"a": 8.648, "b": 5.404, "c": 8.97}, "sites": [["Zr", "4c", 0.1978, 0, 0], ["Zr", "4c", 0.3224, 0, 0.3294], ["Ta", "4c", 0.2618, 0, 0.6588], ["Ta", "4d", 0, 0.2443, 0.2615], ["Fe", "2a", 0, 0, 0.5068], ["Fe", "2b", 0.5, 0, 0.8378], ["Fe", "4e", 0.5, 0.2378, 0.0772]], "relaxed_in": "r²SCAN", "starting_structure": "a guess, made by putting other elements into another crystal's structure, and relaxing or resizing it with learned potentials"}, "values": {"magnetic_order": "antiferromagnetic", "kind_of_order_is_decided_in_this_method": true, "net_moment_μB_per_formula_unit": 0.0, "site_moments_μB": {"Zr1": [0.24, -0.24, 0.09, -0.09], "Zr2": [0.44, -0.44, 0.36, -0.36], "Ta1": [0.33, -0.33, 0.22, -0.22], "Ta2": [0.11, -0.11], "Fe1": [1.37, -1.37], "Fe2": [2.39, -2.39], "Fe3": [2.44, -2.44]}, "with_spin_orbit": {"sizes_of_spin_moments_μB": {"Zr": {"from": 0.09, "to": 0.43}, "Ta": {"from": 0.11, "to": 0.32}, "Fe": {"from": 1.36, "to": 2.43}}}, "without_it_on_the_same_k_points": {"sizes_of_spin_moments_μB": {"Zr": {"from": 0.09, "to": 0.44}, "Ta": {"from": 0.11, "to": 0.33}, "Fe": {"from": 1.36, "to": 2.43}}}, "list_of_orders": [{"order": "the ground state's order (spins opposed in none of the Fe2–Fe3 pairs at 2.50 Å and half of the Fe1–Fe3 pairs at 4.60 Å)", "energy_meV_per_magnetic_atom": -7.8}, {"order": "parallel spins", "energy_meV_per_magnetic_atom": 0}, {"order": "spins opposed in none of the Fe2–Fe3 pairs at 2.50 Å and all of the Fe1–Fe3 pairs at 4.60 Å", "energy_meV_per_magnetic_atom": 0.6}, {"order": "spins opposed in all of the Fe2–Fe3 pairs at 2.50 Å and all of the Fe1–Fe3 pairs at 4.60 Å", "energy_meV_per_magnetic_atom": 30}]}, "ground_state": {"method": "r²SCAN", "program": "dft", "energy_above_hull_meV_per_atom": 67}, "notes_on_the_results": {"notes": ["By their coarse meshes of k-points, the list's energies can be several meV off.", "Another structure of this formula, one from OQMD in space group Imma, lies 23 meV per atom below the crystal.", "Spins are parallel out to 4.49 Å, and opposed in half of the Fe1–Fe3 pairs at 4.59 Å and in none of the Fe2–Fe3 pairs at 4.62 Å. The spins form (100) layers 4.3 Å apart, two up and two down.", "This is the lowest state found from 24 collinear starts. The list's distances and energies, per Fe, are from rougher runs with fewer k-points, on the structure relaxed from parallel spins. With the two compared states relaxed and with the full k-points, this state lies 8.1 meV per Fe below parallel spins. The list leaves out further states, from +34 up."]}}